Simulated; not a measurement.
{"formula": "ZrTi3", "space_group": "Pmmn", "property": "relaxed structure and formation energy", "method": {"name": "r²SCAN", "program": "dft", "known_error": "On alloys and other crystals with few anions or none in our tests, it missed measured formation enthalpies by 0.05 eV per atom and volumes by 1.5% on average. Its competing phases and elements may have used one too. Put on one zero, their energies agreed within 0.13 meV per atom in nine of ten, but about one magnetic run in fifty ended in another state."}, "notes": ["A learned potential took the relaxation's first steps, and DFT finished it. No distortion of lower symmetry was looked for, except any that an order of spins or orbitals brings, so the crystal may be unstable against one.", "The hull is built from a list of measured and predicted phases of these elements, in the same method. Most of those were relaxed by a learned potential and then loosely by DFT, which in a few left the potential's cell as it was.", "In our tests the cohesive energies of 22 transition metals missed by 0.4 eV per atom on average, and a compound carries its elements' errors in proportion.", "The states at the Fermi level are averaged over about 0.1 eV.", "A label such as Ti1 counts that element's sites, in the structure's order.", "The formation energy is relative to ω-Zr (lower in r²SCAN than its usual form) and ω-Ti (lower in r²SCAN than its usual form)."], "structure": {"origin_choice": 2, "cell": {"a": 4.757, "b": 6.034, "c": 5.255}, "sites": [["Zr", "2a", 0.25, 0.25, 0.1554], ["Ti", "2b", 0.25, 0.75, 0.1892], ["Ti", "4e", 0.25, 0.004, 0.659]], "relaxed_in": "r²SCAN", "before_relaxation": {"source": "a calculated one from the Open Quantum Materials Database", "space_group": "Pmmn", "origin_choice": 2, "cell": {"a": 4.741, "b": 6.006, "c": 5.254}, "sites": [["Zr", "2a", 0.25, 0.25, 0.1521], ["Ti", "2b", 0.25, 0.75, 0.1915], ["Ti", "4e", 0.25, 0.004, 0.6566]]}}, "values": {"formation_energy_eV_per_atom": 0.046, "energy_above_hull_meV_per_atom": 46, "cohesive_energy_eV_per_atom": 4.89, "band_gap_eV": 0.0, "states_at_fermi_level_per_eV_per_atom": 0.94, "unenhanced_sommerfeld_coefficient_mJ_per_K2_per_mol_of_atoms": 2.22, "density_g_per_cm3": 5.17, "volume_Å3_per_atom": 18.86, "magnetic_order": "none", "dimensions_of_bonding": 3, "is_polar": false, "nearest_neighbours_Å": {"Ti–Ti": 2.91, "Zr–Ti": 2.99}, "neighbours": {"Zr": "12 Ti at 2.99 to 3.03 Å [anticuboctahedron]", "Ti1": "8 Ti (6 at 2.91 and 2 at 3.18 Å) and 4 Zr (2 at 2.99 and 2 at 3.02 Å) [anticuboctahedron]", "Ti2": "8 Ti at 2.91 to 3.18 Å and 4 Zr (2 at 2.99, 1 at 3.00 and 1 at 3.03 Å) [anticuboctahedron]"}, "lowest_mixture_of_other_formulas": [{"formula": "Ti", "share_of_atoms": 0.75}, {"formula": "Zr", "share_of_atoms": 0.25}], "energy_above_that_mixture_meV_per_atom": 46}, "measured": ["Measured on Ti0.75Zr0.25 (alloy, α (hcp), P63/mmc): band gap 0 eV (a metal, no gap)."], "notes_on_the_results": {"notes": ["Another structure of this formula, one from the Materials Project in space group P6_3/mmc, lies 1 meV per atom below the crystal, which counts as a tie, and has nearly the same volume.", "No lower state came from starting with parallel or opposed spins."]}, "run_times": {"relaxation_and_ground_state": ["The learned potential PET-MAD, first guess at the structure, which DFT may not use (8 atoms): 10 s on 4 vCPUs (AMD EPYC).", "r²SCAN single point, 16 runs (8 atoms): from 10 s (300 k-points, light settings) to 49 s (300 k-points, spin-polarised, light settings) on 4 vCPUs (AMD EPYC), summing to 5.9 min.", "r²SCAN single point, 4 runs (16 atoms, spin-polarised, light settings): from 16 s (150 k-points) to 25 s (192 k-points) on 16 vCPUs (AMD EPYC), summing to 86 s.", "r²SCAN relaxation (8 atoms, 280 k-points, 6 steps): 11 s on 16 vCPUs (AMD EPYC).", "r²SCAN single point with band energies (8 atoms, 300 k-points, bands at 266 k-points): 11 s on 16 vCPUs (AMD EPYC).", "Together these used 53 vCPU-minutes."]}}